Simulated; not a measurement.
{"formula": "LaWN3", "space_group": "C2/c", "property": "band gap", "method": {"name": "HSE06, without phonons or spin–orbit coupling, but for the values that name the coupling", "program": "dft", "known_error": "In our tests on 150 semiconductors to which it gave 1 to 4 eV, HSE06 missed the measured gap by 0.3 eV on average, and was up to about 1 eV too narrow in ionic ones."}, "notes": ["HSE06's band edges were sought on its k-mesh, at points where the ground state's bands lie at or near their edges, and where its own levels pointed to a narrower gap. So a place that symmetry doesn't fix is usually taken from those bands, and is only rough.", "The change that spin–orbit coupling makes to the gap is from HSE06 made self-consistent with it.", "Coordinates of k are in the reciprocal axes of the conventional cell."], "caution": "The crystal's structure or ground state is in some doubt; see the notes after the results.", "structure": {"cell": {"a": 10.86, "b": 10.145, "c": 6.332, "beta": 108.14}, "sites": [["La", "4e", 0, 0.0938, 0.25], ["La", "4e", 0, 0.69, 0.25], ["W", "8f", 0.2087, 0.4114, 0.2516], ["N", "8f", 0.1152, 0.1111, 0.6553], ["N", "8f", 0.1323, 0.2587, 0.1458], ["N", "8f", 0.1518, 0.4799, 0.4934]], "relaxed_in": "r²SCAN", "starting_structure": "a calculated one from the Alexandria database"}, "values": {"band_gap_eV": 3.42, "gap_type": "indirect", "valence_top_at": "zone-boundary point k = (0.5, 0.5, 0)", "conduction_bottom_at": "near k = (0.82, 0, −0.13)", "least_direct_gap_eV": 3.45, "least_direct_gap_at": "near k = (0.82, 0, −0.13)", "band_gap_with_spin_orbit_eV": 3.39, "gap_type_with_spin_orbit": "indirect, but nearly direct", "least_direct_gap_with_spin_orbit_eV": 3.42}, "measured": ["Measured on LaWN3 (R3c): band gap 1.2 eV (powder).", "Measured on LaWN3 (R3c): smallest direct gap 2.2 eV (powder)."], "ground_state": {"method": "r²SCAN", "program": "dft", "energy_above_hull_meV_per_atom": 34, "band_gap_eV": 2.72, "band_gap_with_spin_orbit_eV": 2.69, "magnetic_order": "none"}, "notes_on_the_results": {"notes": ["The remaining notes are on the crystal's structure and ground state.", "The crystal lies 34 meV per atom above another structure of this formula, one from the Materials Project in space group R3c."]}, "run_times": {"this_property": ["HSE06 single point with band energies, 2 runs (20 atoms): 20 s (12 k-points, bands at 1 k-point) and 56 s (36 k-points, bands at 6 k-points) on 16 vCPUs (Intel Xeon).", "HSE06+SOC single point with band energies (20 atoms, 12 k-points, bands at 1 k-point): 95 s on 32 vCPUs (Intel Xeon).", "Together these used 71 vCPU-minutes."]}}